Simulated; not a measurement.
{"formula": "Ba2ZnF6", "space_group": "I4/mmm", "property": "point defect", "of": {"defect": "Al on Zn's site"}, "method": {"name": "r²SCAN supercell at one k-point, searched from several starting structures in PBEsol, corrected for its size, and set against HSE06's band edges", "program": "VASP 6.6.1, with our DFT code for the band edges and the permittivity, and pydefect 0.10.1 for the correction", "known_error": "Twenty donors' levels were 0.15 eV from measured ones on average, but the seven deeper than 0.1 eV were 0.4 off and the worst 1.4; formation energies were 0.5 eV off for Schottky and Frenkel pairs, nearly all in halides, and a like calculation of neutral oxygen vacancies was 0.8 eV off."}, "notes": ["Charges from +1 to −1 were calculated, in a supercell of 81 atoms whose images lie 11.8 Å apart. There, at one mean-value k-point, away from Γ, VASP relaxed eleven defect structures with PBEsol, and then, with r²SCAN, the best at each charge that the defect held. A relaxation stops, often at its first step in the second functional, once it is predicted to gain under 4 meV more in the first or 8 meV in the second, and that gain is counted. One that runs out of steps may have up to 50 meV left. The size correction (after Kumagai and Oba) uses a static permittivity of 14.6 to 15.9 by axis.", "Only the nearest neighbours are listed, so longer bonds may be left out.", "The remaining notes are on the crystal's structure and ground state.", "The gap of a halide in r²SCAN is typically 25 to 35% too narrow, by our tests."], "caution": "Some of these results are doubtful; see the notes after them.", "structure": {"cell": {"a": 4.122, "c": 15.965}, "sites": [["Ba", "4e", 0, 0, 0.3496], ["Zn", "2a", 0, 0, 0], ["F", "4c", 0, 0.5, 0], ["F", "4d", 0, 0.5, 0.25], ["F", "4e", 0, 0, 0.1212]], "relaxed_in": "r²SCAN", "starting_structure": "a calculated one from the Materials Project"}, "values": {"stable_charges": null, "transition_levels": null, "formation_energy_with_fermi_level_at_valence_band_top_eV": null, "formation_energy_with_fermi_level_in_mid_gap_eV": null}, "ground_state": {"method": "r²SCAN", "program": "our DFT code", "energy_above_hull_meV_per_atom": 4, "magnetic_order": "none"}, "notes_on_the_results": {"notes": ["The band edges are HSE06's, by our DFT code, 7.3 eV apart. Aligned by the mean electrostatic potential, HSE06's valence-band top lies 1.30 eV below r²SCAN's, and its conduction-band bottom 0.38 eV above r²SCAN's, whose gap is 5.65 eV with the supercell's settings. Unless it is said below, a deep level stays put while those edges move, so its depth changes by that edge's shift.", "The defect's levels aren't settled, since at a charge of −1 the whole cell rearranged. Started from the same rearrangement, the perfect supercell gains nothing that matters in PBEsol, so the rearrangement is the defect's own, and reaches too far for this cell.", "The study goes on without counting those runs of the defect, so none of the numbers below is settled. As the Fermi level rises through the gap, the defect's charge goes from +1 to 0. (+1/0) lies 5.83 eV above the valence-band top and 1.51 eV below the conduction-band bottom: its electron traps itself on a single Zn (one with 5 F neighbours). That comes from the closed shell's own orbital, counted from the band edge, which avoids the self-interaction that spreads such a carrier. This level moves with that edge, so HSE06's shift is no part of its depth.", "At a charge of +1, it has 6 F at 1.77 to 1.84 Å, where Zn had 6 F at 1.94 to 2.06 Å. At a charge of 0 the defect has the trapped electron. 52% of its orbital is on one Zn, with 28% in all on three F nearby. The Zn's 5 bonds to F, of 1.92 to 2.07 Å, lengthen by between 0.11 and 0.39 Å. The Zn moves 0.47 Å relative to those neighbours.", "Formation energy, not settled: −0.43 eV with the Fermi level in mid-gap (−4.10 eV at the valence-band top and 1.73 eV at the conduction-band bottom), under the conditions of growth that favour the defect most, with chemical potentials, counted from the elements at 0 K, of −4.22 eV for Al and 0.00 eV for Zn, in equilibrium with elemental Zn, solid BaF₂ from the Materials Project, solid Ba₆Zn₇F₂₆ from the Materials Project and solid Ba₃Al₂F₁₂ from the Materials Project. Where the energy is below zero, the defect would form until it had moved the Fermi level. These energies put the crystal 4 meV per atom above its competing phases of other formulas, which is within the functional's error, so it is taken as level with them, which narrows the chemical potentials' range or fixes them.", "At a charge of 0 the defect can capture a hole from the valence-band top, which frees 5.83 eV. Its luminescence isn't settled, since its levels aren't, so these numbers are only for information. The atoms then move, by 8.6 amu^½ Å in mass-weighted distance, and give 2.60 eV to phonons, so the emission peaks at 3.23 eV. Of that relaxation, 0.54 eV is the correction for the cell's size, mostly for the ions' polarisation beyond it. The motion and its forces are only those within the cell. By the forces that set off that motion, the phonons' mean energy is 35 meV, and so the Huang–Rhys factor is 73. That makes the band 0.71 eV wide at half its height in the cold, and 0.93 eV at 300 K. The two states' parabolas cross 1.0 eV up, which is the classical barrier to capture without light. Any error in HSE06's gap passes into these energies.", "At a charge of −1 at least one starting structure didn't settle, or rearranged the whole cell, and is left out.", "These further numbers aren't settled. Another state at a charge of −1 isn't counted, since the whole cell rearranged. If it is counted, then by r²SCAN's own states, at +1 and −1, without the trapped one, (+1/−1) lies 2.08 eV below the conduction-band bottom.", "Another form of this crystal is 5 meV per atom lower, so this one may be unstable to a distortion that this supercell can't hold."]}, "run_times": {"this_property": ["Our DFT code, r²SCAN single point (9 atoms, 64 k-points): 5 s on 4 vCPUs (AMD EPYC).", "Our DFT code, HSE06 single point with band energies (9 atoms, 75 k-points, bands at 1 k-point): 26 s on 16 vCPUs (AMD EPYC).", "Our DFT code, r²SCAN single point with band energies (9 atoms, 147 k-points, bands at 4 k-points): 6 s on 4 vCPUs (AMD EPYC).", "Our DFT code, r²SCAN DFPT Γ-point phonons, permittivity and Born charges with their ground state (9 atoms, 64 k-points, further k-points of its own for the field's response): 30 s on 4 vCPUs (AMD EPYC).", "pydefect, finite-size charge corrections, 18 runs: 2 to 4 s each on 4 vCPUs (AMD EPYC), summing to 46 s.", "Its runs, timed or not, include those on the perfect crystal, and any on an element, but not those behind its hull of competing phases."]}}